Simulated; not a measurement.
{"formula": "La2FeC2", "space_group": "Pnma", "property": "plasma frequency and Fermi velocity", "method": {"name": "r²SCAN", "program": "The DFT code and BoltzTraP2 26.3.1", "known_error": "In our tests on 28 metals, its plasma frequencies missed the measured ones by 13% in the median and were mostly too high, most of all in the magnets Fe and FeSn, at 1.7 and 2.6 times the measured."}, "notes": ["BoltzTraP2 interpolated the bands from 434 irreducible k-points. The sums over the Fermi surface are at 300 K, without spin–orbit coupling. The plasma frequency is Drude's, unscreened. All electrons are taken to have one mean free path λ, which isn't calculated. Correlations that make electrons heavier are left out.", "These are the figures of the magnetic order that is given, and can change much with that order.", "The remaining notes are on the crystal's structure and ground state.", "r²SCAN puts the magnetic metals Cr, Fe and Co too low in energy beside many of their compounds, so one that has been made can seem unstable, most of all where that element is among its competing phases.", "r²SCAN can give a metal moments that are too large, or that the real one lacks, and can choose the wrong order."], "caution": "The crystal's structure or ground state is in some doubt; see the notes after the results.", "values": {"plasma_frequency_eV": 2.58, "rms_fermi_velocity_1e5_m_per_s": 3.11, "resistivity_times_mean_free_path_1e-16_ohm_m2": 24.5, "lowest_plasma_frequency_eV": 1.66, "highest_plasma_frequency_eV": 3.39, "resistivity_times_mean_free_path_along_best_axis_1e-16_ohm_m2": 15.8, "resistivity_times_mean_free_path_along_worst_axis_1e-16_ohm_m2": 53.4}, "structure": {"cell": {"a": 6.057, "b": 5.298, "c": 11.163}, "sites": [["La", "4c", 0.0519, 0.25, 0.2099], ["La", "4c", 0.2288, 0.25, 0.5453], ["Fe", "4c", 0.2379, 0.25, 0.8371], ["C", "4c", 0.2278, 0.25, -0.002], ["C", "4c", 0.4911, 0.25, 0.7526]], "relaxed_in": "r²SCAN", "starting_structure": "a guess, made by putting other elements into a known structure and scaling its cell"}, "ground_state": {"method": "r²SCAN", "program": "dft", "energy_above_hull_meV_per_atom": 123, "magnetic_order": "antiferromagnetic"}, "notes_on_the_results": {"notes": ["The plasma frequency is 3.39 eV along a, 2.40 along b and 1.66 along c, with a root mean square of 2.58. On their own k-mesh, these sums have 0.47 states per eV and atom at the Fermi level.", "The resistivity times λ is 15.8 × 10⁻¹⁶ Ω m² along a, 24.7 along b and 53.4 along c, with a harmonic mean of 24.5.", "The remaining notes are on the crystal's structure and ground state.", "The crystal's relaxation moved far from the starting structure."]}, "run_times": {"this_property": ["r²SCAN single point with band energies, 5 runs (20 atoms, 252 k-points, spin-polarised): from 68 s (bands at 170 k-points) to 3.5 min (bands at 64 k-points) on 16 vCPUs, summing to 10 min.", "BoltzTraP2, band interpolation and Boltzmann transport, 3 runs (20 atoms, 18 bands): from 3 s (64 irreducible k-points) to 7 s (434 irreducible k-points) on 4 vCPUs (Intel Xeon), summing to 14 s.", "Together these used 2.7 vCPU-hours."]}}